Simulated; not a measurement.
{"formula": "Y2ZnMnO6", "space_group": "P2_1/c", "property": "band gap and magnetic moments under pressure", "method": {"name": "r²SCAN+U (U = 1.7 eV on Mn), from cells of slightly less and more volume with the shape and atoms relaxed, at 0 K", "program": "dft", "known_error": "In our tests of r²SCAN on nine mostly stiff crystals without moments, the gap's dE/d ln V was on average 1.0 eV from the measured one and its dE/dP 7 meV per GPa, though a soft crystal's error per GPa can be many times that, and those tests say nothing of a magnet's slopes."}, "notes": ["The remaining notes are on the crystal's structure and ground state.", "In our tests on oxides, the gap in r²SCAN with a U missed measured ones by 0.5 eV on average, and was about as often too wide as too narrow.", "r²SCAN+U can choose the wrong magnetic order, or give one to a crystal that really has none."], "values": {"gap_slope_with_pressure_meV_per_GPa": 17.8, "gap_slope_with_log_volume_eV": -3.35, "least_direct_gap_slope_with_log_volume_eV": -4.2, "log_moment_slope_with_log_volume": 0.41, "hydrostatic_bulk_modulus_GPa": 189}, "structure": {"cell": {"a": 5.246, "b": 5.579, "c": 9.141, "beta": 124.71}, "sites": [["Y", "4e", 0.2298, 0.0713, 0.7487], ["Zn", "2a", 0, 0, 0], ["Mn", "2d", 0.5, 0, 0.5], ["O", "4e", 0.1518, 0.184, 0.4478], ["O", "4e", 0.2627, 0.7095, 0.4416], ["O", "4e", 0.3685, 0.0381, 0.2599]], "relaxed_in": "r²SCAN+U (U = 1.7 eV on Mn)", "starting_structure": "a calculated one from the Alexandria database"}, "ground_state": {"method": "r²SCAN+U", "program": "dft", "energy_above_hull_meV_per_atom": 0, "band_gap_eV": 2.45, "magnetic_order": "ferromagnetic"}, "notes_on_the_results": {"notes": ["With 2% less and more volume (steps of 0.02 in ln V), and the shape and atoms relaxed, in the same magnetic order, the pressure changes by +3.95 and −3.60 GPa, which is a bulk modulus of 189 GPa. Each 1% of volume changes a by 0.35%, b by 0.29% and c by 0.37%, and the angles too.", "The r²SCAN+U gap changes by +66 meV when squeezed and by −68 meV when stretched, so dE/d ln V is −3.35 eV and dE/dP is 17.8 meV per GPa.", "The least direct gap changes by +84 meV when squeezed and by −84 meV when stretched, so its dE/d ln V is −4.20 eV and its dE/dP is 22.2 meV per GPa.", "The integral of the spin density's size, which is 0.35 μB per atom, changes by −0.79% when squeezed and by +0.85% when stretched, so d ln m/d ln V is 0.41. The net moment doesn't change."]}, "run_times": {"this_property": ["r²SCAN+U relaxation in a fixed cell, 9 runs (20 atoms, 200 k-points, spin-polarised): from 22 s (1 step) to 64 s (4 steps) on 16 vCPUs, summing to 6.2 min.", "r²SCAN+U single point with band energies, 3 runs (20 atoms, 200 k-points, spin-polarised): from 20 s (bands at 55 k-points) to 30 s (bands at 70 k-points) on 16 vCPUs (AMD EPYC), summing to 78 s.", "Together these used 2.0 vCPU-hours."]}}